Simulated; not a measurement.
{"formula": "Ca2C3", "space_group": "Fdd2", "property": "relaxed structure and formation energy", "method": {"name": "r²SCAN", "program": "dft", "known_error": "On alloys and other crystals with few anions or none in our tests, it missed measured formation enthalpies by 0.05 eV per atom and volumes by 1.5% on average. Its competing phases and elements may have used any of our builds. Put on one zero, their energies agreed within 0.13 meV per atom in nine of ten, but about one magnetic run in fifty ended in another state."}, "notes": ["DFT took every step of the relaxation. No distortion of lower symmetry was looked for, except any that an order of spins or orbitals brings, so the crystal may be unstable against one.", "The hull is built from a list of measured and predicted phases of these elements, in the same method. Most of those were relaxed by a learned potential and then loosely by DFT, which in a few left the potential's cell as it was.", "A label such as C1 counts that element's sites, in the structure's order.", "The formation energy is relative to fcc Ca and graphite.", "The gap in r²SCAN is typically 20 to 30% too narrow, by our tests."], "caution": "Some of these results are doubtful; see the notes after them.", "values": {"formation_energy_eV_per_atom": -0.136, "energy_above_hull_meV_per_atom": 143, "cohesive_energy_eV_per_atom": 5.54, "band_gap_eV": 1.36, "gap_is_direct": false, "least_direct_gap_eV": 1.42, "density_g_per_cm3": 2.4, "volume_Å3_per_atom": 16.09, "magnetic_order": "none", "dimensions_of_bonding": 3, "is_polar": true, "nearest_neighbours_Å": {"C–C": 1.33, "Ca–C": 2.5}, "neighbours": {"Ca": "5 C at 2.50 to 2.64 Å [1 more C at 2.94 Å]", "C1": "2 C at 1.33 Å (172° apart) and 2 Ca at 2.50 Å", "C2": "1 C at 1.33 Å and 4 Ca at 2.53 to 2.64 Å"}, "shortest_distances_of_other_pairs_Å": {"Ca–Ca": 3.26}, "lowest_mixture_of_other_formulas": [{"formula": "CaC2", "space_group": "C2/c", "share_of_atoms": 0.6, "formation_energy_eV_per_atom": -0.143, "structure_is_from": "the Materials Project"}, {"formula": "CaC", "space_group": "C2/m", "share_of_atoms": 0.4, "formation_energy_eV_per_atom": -0.117, "structure_is_from": "OQMD"}], "energy_above_that_mixture_meV_per_atom": -4, "lower_form_from_a_second_start": {"space_group": "Fdd2", "cell": {"a": 10.175, "b": 16.153, "c": 3.879}, "sites": [["Ca", "16b", 0.105, 0.1899, 0], ["C", "8a", 0, 0, 0.2468], ["C", "16b", 0.1102, 0.5439, 0.7468]]}}, "structure": {"cell": {"a": 11.87, "b": 14.016, "c": 3.869}, "sites": [["Ca", "16b", 0.0424, 0.1581, 0], ["C", "8a", 0, 0, 0.2702], ["C", "16b", 0.1113, 0.4923, 0.7459]], "relaxed_in": "r²SCAN", "before_relaxation": {"source": "a calculated one from the Alexandria database", "space_group": "Fdd2", "cell": {"a": 11.909, "b": 14.117, "c": 3.911}, "sites": [["Ca", "16b", 0.0455, 0.1604, 0], ["C", "8a", 0, 0, 0.2609], ["C", "16b", 0.1119, 0.4953, 0.7412]]}}, "notes_on_the_results": {"notes": ["In a separate calculation of its elastic constants at 0 K, a strain lowered the structure's energy, so it came out mechanically unstable. These values are for it undistorted.", "Through its 5 C, Ca shares edges with 2 Ca, and corners with 9 Ca (Ca–C–Ca 77 to 145°).", "Started from a learned potential's guess instead, DFT relaxes the crystal into another form, with space group Fdd2 and 15.94 Å³ per atom, which is 85 meV per atom lower.", "Neighbours in that form: Ca has 6 C at 2.50 to 2.63 Å [2 more C at 3.24 to 3.26 Å]. C1 has 2 C at 1.33 Å (180° apart) and 4 Ca (2 at 2.61 and 2 at 2.63 Å). C2 has 1 C at 1.33 Å and 4 Ca at 2.50 to 2.60 Å. The shortest Ca–Ca distance is 3.44 Å.", "The other values and the later notes are of the crystal, and not of that form.", "The crystal lies 143 meV per atom above another structure of this formula, one from our own calculations in space group C2/m. That structure has a formation energy of −0.280 eV per atom and 14.6 Å³ per atom, and is listed with 5 atoms in its primitive cell. On its own mesh of k-points, that structure's gap is 1.4 eV in r²SCAN.", "No moments survive from a start with parallel spins.", "The band gap is indirect, from a point near k = (0.4, 0.13, 0) to a point near k = (0, 0.78, 0). The least direct gap lies at a point near k = (0, 0.78, 0). Here k is in the reciprocal axes of the conventional cell."]}, "run_times": {"relaxation_and_ground_state": ["The learned potential PET-MAD, first guess at the structure, which DFT may not use (10 atoms): 19 s on 4 vCPUs (Intel Xeon).", "r²SCAN single point, 4 runs (10 atoms): from 8 s (81 k-points, spin-polarised) to 15 s (375 k-points) on 4 vCPUs (AMD EPYC), summing to 45 s.", "r²SCAN relaxation, 3 runs (10 atoms): from 5 s (45 k-points, 4 steps) to 19 s (81 k-points, 5 steps) on 4 vCPUs, summing to 36 s.", "r²SCAN single point with band energies, 2 runs (10 atoms, 81 k-points): 14 s (bands at 15 k-points) and 46 s (bands at 95 k-points) on 4 vCPUs (Intel Xeon).", "Together these used 11 vCPU-minutes."]}}